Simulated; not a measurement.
{"formula": "W18O49", "space_group": "P2/m", "property": "relaxed structure and ground state", "method": {"name": "r²SCANh", "program": "dft", "in_general": "The crystal is relaxed with density functional theory in a plane-wave PAW code, using r²SCANh, a hybrid of r²SCAN with a tenth of exact exchange, with spin. DFT starts from a learned potential's guess (PET-MAD or PET-OMat) where that lies near the starting structure, and from the starting structure too where the guess goes far. A few collinear magnetic orders are tried wherever a moment survives, and the relaxation keeps the starting symmetry unless such an order lowers it. All this is at 0 K, for perfectly ordered crystals, without zero-point energy, spin–orbit coupling, a Hubbard U or long-range dispersion forces. Here r²SCAN relaxes each crystal first and searches its magnetic orders. r²SCANh then relaxes it again on a coarser k-mesh, and its energy is corrected to the usual mesh by the change that r²SCAN shows between the two. That leaves an error of about 2 meV per atom in an insulator, and up to 20 in a metal. Where both functionals give a crystal no moments and a gap of over 0.15 eV, and r²SCAN shows that the coarser mesh displaces its structure, that is corrected in the same way.", "caveats": ["This is the oxide that is also written WO₂.₇₂."]}, "notes": ["r²SCANh began from r²SCAN's result, and ran on a coarser k-mesh. Its energy is corrected to the usual mesh by the change that r²SCAN shows between the two, which in a metal leaves it uncertain by 5 to 20 meV per atom."], "structure": {"cell": {"a": 14.017, "b": 3.772, "c": 17.678, "beta": 110.58}, "sites": [["W", "2m", 0.0236, 0, 0.7754], ["W", "2m", 0.0698, 0, 0.5719], ["W", "2m", 0.1239, 0, 0.0864], ["W", "2m", 0.2011, 0, 0.4135], ["W", "2m", 0.2452, 0, 0.7556], ["W", "2m", 0.2845, 0, 0.9527], ["W", "2m", 0.3526, 0, 0.2783], ["W", "2m", 0.3677, 0, 0.6277], ["W", "2m", 0.4941, 0, 0.8584], ["O", "1a", 0, 0, 0], ["O", "2m", 0.0361, 0, 0.1501], ["O", "2m", 0.0848, 0, 0.4628], ["O", "2m", 0.0928, 0, 0.3125], ["O", "2m", 0.0965, 0, 0.6936], ["O", "2m", 0.1741, 0, 0.841], ["O", "2m", 0.2068, 0, 0.0154], ["O", "2m", 0.2348, 0, 0.1877], ["O", "2m", 0.2246, 0, 0.636], ["O", "2m", 0.2909, 0, 0.3578], ["O", "2m", 0.3047, 0, 0.5181], ["O", "2m", 0.354, 0, 0.8684], ["O", "2m", 0.3819, 0, 0.7449], ["O", "2m", 0.419, 0, 0.1938], ["O", "2m", 0.4122, 0, 0.0357], ["O", "2m", 0.4961, 0, 0.3525], ["O", "2n", 0.0318, 0.5, 0.7766], ["O", "2n", 0.0724, 0.5, 0.5754], ["O", "2n", 0.127, 0.5, 0.0864], ["O", "2n", 0.1977, 0.5, 0.4167], ["O", "2n", 0.2454, 0.5, 0.7567], ["O", "2n", 0.2847, 0.5, 0.9481], ["O", "2n", 0.3575, 0.5, 0.2803], ["O", "2n", 0.3653, 0.5, 0.6304], ["O", "2n", 0.4858, 0.5, 0.8609]], "relaxed_in": "r²SCANh", "starting_structure": "a calculated one from the Materials Project", "before_relaxation": {"space_group": "P2/m", "cell": {"a": 14.199, "b": 3.859, "c": 18.287, "beta": 109.71}, "sites": [["W", "2m", 0.0254, 0, 0.7766], ["W", "2m", 0.083, 0, 0.5834], ["W", "2m", 0.1252, 0, 0.0849], ["W", "2m", 0.1921, 0, 0.4176], ["W", "2m", 0.2537, 0, 0.7605], ["W", "2m", 0.2865, 0, 0.9506], ["W", "2m", 0.3449, 0, 0.2797], ["W", "2m", 0.3725, 0, 0.6277], ["W", "2m", 0.4998, 0, 0.8568], ["O", "1a", 0, 0, 0], ["O", "2m", 0.0289, 0, 0.146], ["O", "2m", 0.0738, 0, 0.4687], ["O", "2m", 0.0862, 0, 0.312], ["O", "2m", 0.105, 0, 0.6998], ["O", "2m", 0.1756, 0, 0.8413], ["O", "2m", 0.2067, 0, 0.0231], ["O", "2m", 0.2267, 0, 0.1898], ["O", "2m", 0.2336, 0, 0.6398], ["O", "2m", 0.2896, 0, 0.3589], ["O", "2m", 0.3081, 0, 0.5215], ["O", "2m", 0.3619, 0, 0.8711], ["O", "2m", 0.3891, 0, 0.7455], ["O", "2m", 0.4115, 0, 0.1961], ["O", "2m", 0.4145, 0, 0.0414], ["O", "2m", 0.4882, 0, 0.3512], ["O", "2n", 0.0338, 0.5, 0.7772], ["O", "2n", 0.0812, 0.5, 0.5835], ["O", "2n", 0.1251, 0.5, 0.0878], ["O", "2n", 0.1899, 0.5, 0.4208], ["O", "2n", 0.2527, 0.5, 0.7606], ["O", "2n", 0.2853, 0.5, 0.9495], ["O", "2n", 0.3498, 0.5, 0.2793], ["O", "2n", 0.3721, 0.5, 0.6322], ["O", "2n", 0.4906, 0.5, 0.8563]]}}, "values": {"volume_Å3_per_atom": 13.06, "density_g_per_cm3": 7.77, "formation_energy_eV_per_atom": -2.249, "band_gap_eV": 0.0, "magnetic_order": "ferromagnetic", "net_spin_moment_μB_per_formula_unit": 1.0, "largest_atomic_spin_moment_μB": 0.07}, "measured": ["Measured at an unlisted temperature: a = 14.028 Å, b = 3.783 Å, c = 17.704 Å and β = 110.59° (Lamire et al., Revue de Chimie Minerale 24, 369, 1987; COD 1001678). The relaxed volume is 0.5% smaller. In the measured cell, the relaxed fractional coordinates put every atom within 0.06 Å of its measured place."], "notes_on_the_results": {"notes": ["Relaxed W₁₈O₄₉: space group P2/m, 67 atoms in the primitive cell, 13.06 Å³ per atom, 7.77 g/cm³", "Neighbours: W1, W3, W4, W6, W7, W8 and W9 have 6 O at 1.77 to 2.10 Å [WO₆ octahedron, uneven bonds, angles 70 to 107°]. W2 has 6 O at 1.89 to 2.06 Å and 1 W at 2.61 Å [WO₆ octahedron, angles 70 to 100°]. W5 has 7 O at 1.89 to 2.08 Å [WO₇ pentagonal bipyramid]. O1, O2, O4, O7, O8, O10, O11, O15, O17, O18, O19, O20, O21, O22, O23, O24 and O25 have 2 W at 1.79 to 1.99 Å (158 to 180° apart). O3, O5, O6 and O12 have 3 W at 1.99 to 2.10 Å. O9 has 3 W (1 at 2.03 and 2 at 2.06 Å). O13 has 3 W (1 at 1.99, 1 at 2.01 and 1 at 2.07 Å). O14 has 2 W at 1.77 and 2.02 Å (165° apart). O16 has 2 W at 1.82 and 1.98 Å (152° apart).", "DFT ends in this structure both from the starting structure and from a learned potential's guess. Those two relaxations were in r²SCAN, from whose result r²SCANh went on.", "Formation energy: −2.249 eV per atom, from bcc W (space group Im-3m) and O₂ molecules.", "Magnetism: ferromagnetic, with a net moment of 1.00 μB per formula unit (μ₀M = 0.013 T). The pairs that O bridges at over 140° are W–O–W at 3.77 Å (175 to 179°). The moments within atomic spheres, whose radii are about 0.4 of each atom's shortest bond and so grow with it, are W2 0.07, W5 0.04, W6 0.04, W9 0.03 μB. r²SCAN gives smaller moments or none. These came from a start with parallel high spins in r²SCANh. Opposed spins of that size weren't tried, so they may lie lower.", "r²SCAN had relaxed the crystal to 13.17 Å³ per atom.", "Band gap (r²SCANh): none, so it is a metal."]}, "run_times": {"this_calculation": ["The learned potential PET-MAD, first guess at the structure, which DFT may not use (67 atoms): 29 s on 4 vCPUs (Intel Xeon).", "r²SCAN single point, 18 runs (67 atoms): from 13 s (24 k-points, light settings) to 4.4 min (24 k-points, spin-polarised, light settings) on 16 vCPUs, summing to 23 min.", "r²SCAN single point (67 atoms, 6 k-points): 19 s on 4 vCPUs (AMD EPYC).", "r²SCAN relaxation, 3 runs (67 atoms): from 2.2 min (54 k-points, 7 steps) to 3.4 min (21 k-points, spin-polarised, 11 steps) on 16 vCPUs, summing to 8.6 min.", "r²SCAN single point, 2 runs (67 atoms, 24 k-points, spin-polarised, light settings): 3.2 to 9.8 min each on 16 vCPUs.", "r²SCAN+U single point, 25 runs (67 atoms): from 17 s (24 k-points, light settings) to 10 min (24 k-points, spin-polarised, light settings) on 16 vCPUs, summing to 86 min.", "r²SCAN+U search for the lowest filling of the orbitals, 2 runs (67 atoms, 4 k-points, spin-polarised, light settings): 6.8 to 13 min each on 16 vCPUs (Intel Xeon).", "r²SCAN+U single point, 3 runs (67 atoms, spin-polarised, light settings): from 69 s (6 k-points) to 28 min (24 k-points) on 16 vCPUs, summing to 34 min.", "r²SCANh single point, 4 runs (67 atoms, 6 k-points): from 4.9 min to 25 min (spin-polarised) on 32 vCPUs, summing to 46 min.", "PBEsol+U single point, 2 runs (67 atoms, 4 k-points, spin-polarised): 89 to 96 s each on 4 vCPUs (Intel Xeon).", "PBEsol+U search for the lowest filling of the orbitals (67 atoms, 4 k-points, spin-polarised, light settings): 2.1 min on 16 vCPUs (AMD EPYC).", "r²SCANh relaxation, 2 runs (67 atoms, 6 k-points): 24 min (8 steps) and 65 min (spin-polarised, 7 steps) on 32 vCPUs.", "Together these used 122 vCPU-hours."]}}